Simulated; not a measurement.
{"material": "amorphous Sb₃₉Ge₂₈Se₃₃", "family": "infrared chalcogenide glasses", "design": {"base": "Sb", "second": "Ge", "second_percent": 28, "third": "Se", "third_percent": 33, "fourth": null, "fourth_percent": 0}, "nominal_atomic_percent": {"Ge": 28.0, "Sb": 39.0, "Se": 33.0}, "method": "One cell of this glass, which learned potentials quenched from the melt and DFT then relaxed. One cell's values scatter about the glass's. The melts were cooled under a load, which was chosen to bring six trial glasses near their measured densities. So fast a quench leaves more disorder than a real glass has, and the composition may really crystallise or unmix. VASP then calculated the cells in r²SCAN+rVV10 at one k-point, without spin. A cell counts as relaxed if no force is over 0.15 eV/Å. A learned potential proposes how the ions follow a strain or a field, and directions in which it slides are pinned. That can leave one cell's modulus a fifth too high. The moduli are Voigt's averages, an upper bound. Neighbours are counted within 0.4 Å of the sum of their covalent radii but not across four-membered rings, and their means are over the atoms. The mean bond length averages each kind of bond's median. The formation energy is from the elements' crystals and molecules, whose runs had their own cutoff and k-meshes, with no correction. The electrons' responses are plain r²SCAN's. The spectrum is of independent electrons on a finer mesh, with the empty bands raised by HSE06's shift. Tauc's line is fitted where α is 100,000 to 400,000 per cm. The index is at 1550 nm, from that spectrum alone. The index leaves out the defects' absorption, below the Tauc gap or under 0.25 eV in r²SCAN. A nearly gapless cell's index can be a fifth from the others'.", "check_against_measurements": {"summary": "Against measurements on chalcogenide films and glasses, this method's mean error, and its root-mean-square error in a change, were: density 3% low and 4% (32 cases, and 1 with no value); Young's modulus 14% low and 20% (32 cases); index 7% high and 11% (18 cases); dielectric constant κ 4% high and 24% (8 cases, and 2 with no value); Tauc gap 22% low and 29% (27 cases). Over amorphous materials of all sorts, they were 1% high and 2% for 50 bond lengths, and 1% high and 13% for 53 coordination numbers. Between like materials the Tauc gap did no better than predicting no change. There were too few cases to judge dielectric constant κ. No formation energy or thermal conductivity was compared.", "properties": {"density": {"bar": "met", "least_change_taken_as_resolved": "10%"}, "Young's modulus": {"bar": "missed, with an error in a change of 20%, against a bar of 13% and 44% for predicting no change", "least_change_taken_as_resolved": "22%"}, "refractive index": {"bar": "missed, with an error in a change of 11%, against a bar of 3.5% and 22% for predicting no change", "least_change_taken_as_resolved": "13%"}, "mean bond length": {"bar": "missed, with an error in a change of 2.7% among films, against a bar of 2% and 22% for predicting no change", "least_change_taken_as_resolved": "4%"}, "mean coordination number": {"bar": "missed, with an error in a change of 13% (15% among films), against a bar of 10% and 69% for predicting no change", "least_change_taken_as_resolved": "17%"}}, "failed": {"Tauc gap, between like materials": "an error in a change of 29%, against a bar of 9% and 24% for predicting no change"}}, "atoms_in_the_cell": {"Ge": 29, "Sb": 40, "Se": 34}, "density_g_per_cm3": 5.386, "youngs_modulus_gpa": 33.449, "mean_coordination": 3.087, "mean_bond_length_angstrom": 2.645, "formation_energy_ev_per_atom": -0.014, "refractive_index": 4.87, "tauc_gap_ev": 0.309, "bulk_modulus_gpa": 24.505, "shear_modulus_gpa": 13.143, "hse06_gap_between_levels_at_gamma_ev": 0.741, "failures": ["It gave no response to a field. Its ε∞ was very uneven or far too large, as a level in the gap can make it, and is left out."], "structure_from_the_learned_potential": {"cubic_cell_side_angstrom": 14.295, "positions_angstrom": {"Ge": [[1.416, 1.82, 10.678], [8.196, 11.324, 6.999], [2.892, 9.145, 9.916], [1.314, 0.317, 7.242], [8.308, 9.144, 11.327], [7.912, 11.566, 11.437], [12.295, 14.197, 14.173], [4.946, 10.136, 9.008], [8.419, 0.716, 9.433], [5.91, 12.128, 10.098], [8.018, 0.497, 5.677], [13.741, 2.001, 6.856], [2.116, 5.26, 0.092], [1.669, 5.794, 11.03], [7.481, 2.251, 11.158], [8.278, 11.16, 3.266], [12.069, 12.59, 1.756], [4.043, 7.523, 2.434], [2.526, 5.835, 3.588], [1.057, 8.949, 5.308], [5.354, 4.682, 5.833], [10.905, 6.43, 12.863], [0.255, 8.894, 12.586], [13.984, 1.242, 2.888], [4.437, 3.192, 1.518], [7.794, 2.89, 2.86], [2.149, 12.116, 3.322], [5.737, 10.947, 3.164], [5.461, 6.295, 9.568]], "Sb": [[4.475, 13.425, 11.98], [5.264, 9.058, 5.055], [9.352, 4.23, 6.496], [10.247, 1.897, 5.11], [8.027, 8.724, 6.038], [13.321, 4.326, 8.134], [4.933, 10.374, 0.617], [6.625, 12.426, 13.672], [7.017, 8.455, 9.088], [11.576, 0.537, 7.279], [7.152, 8.287, 13.522], [10.261, 2.594, 8.79], [3.369, 0.235, 0.912], [11.891, 5.41, 5.773], [6.612, 13.596, 7.956], [13.268, 2.295, 0.552], [9.967, 13.07, 10.571], [9.943, 0.347, 13.116], [9.252, 3.134, 13.225], [1.319, 1.203, 13.35], [0.997, 8.249, 8.155], [7.239, 5.346, 3.967], [3.872, 7.277, 11.55], [10.478, 2.873, 2.324], [10.852, 8.335, 10.886], [12.812, 11.773, 6.277], [11.505, 9.046, 0.631], [11.023, 8.022, 6.963], [1.504, 5.387, 7.214], [2.103, 13.759, 9.635], [7.566, 4.83, 10.314], [4.502, 1.462, 8.338], [14.295, 12.936, 12.99], [8.192, 14.21, 1.078], [2.71, 3.863, 9.513], [13.588, 13.286, 10.213], [12.841, 9.84, 8.441], [6.813, 5.483, 13.066], [9.016, 6.466, 0.425], [13.727, 10.455, 1.919]], "Se": [[6.585, 1.062, 3.839], [6.33, 3.035, 7.287], [2.623, 7.548, 0.366], [3.278, 3.929, 4.92], [12.45, 13.863, 3.74], [2.46, 9.561, 3.46], [2.032, 0.731, 3.098], [13.837, 2.904, 4.599], [0.489, 6.666, 4.618], [10.802, 5.264, 2.942], [4.515, 12.844, 3.847], [4.718, 6.552, 7.258], [1.042, 12.385, 6.277], [3.322, 0.904, 6.121], [14.119, 7.309, 10.522], [11.204, 4.28, 11.867], [9.066, 8.982, 3.575], [10.043, 11.111, 8.539], [12.308, 10.265, 12.714], [13.076, 9.777, 4.432], [3.813, 3.884, 13.516], [13.314, 1.605, 10.394], [1.648, 10.626, 11.277], [12.791, 6.898, 14.283], [5.23, 1.619, 11.747], [2.713, 11.953, 0.736], [1.383, 4.316, 2.092], [10.095, 6.658, 8.939], [9.212, 12.555, 5.058], [6.783, 2.42, 0.687], [0.434, 4.794, 12.813], [5.564, 5.47, 1.898], [9.708, 11.835, 1.378], [4.523, 10.927, 6.789]]}}, "structure_relaxed_by_dft": {"cubic_cell_side_angstrom": 14.388, "positions_angstrom": {"Ge": [[1.491, 1.858, 10.734], [8.139, 11.262, 7.058], [2.859, 9.214, 9.928], [1.348, 0.261, 7.208], [8.29, 9.216, 11.398], [7.884, 11.661, 11.507], [12.396, 14.329, 14.245], [4.92, 10.265, 9.006], [8.47, 0.753, 9.512], [5.889, 12.272, 10.107], [8.158, 0.356, 5.67], [13.908, 1.97, 6.867], [2.164, 5.224, 0.209], [1.746, 5.862, 11.135], [7.524, 2.355, 11.189], [8.378, 11.164, 3.2], [12.113, 12.689, 1.723], [4.038, 7.586, 2.54], [2.47, 5.884, 3.666], [1.163, 9.237, 5.357], [5.24, 4.752, 5.955], [10.863, 6.412, 12.902], [0.236, 9.006, 12.681], [14.166, 1.24, 2.885], [4.692, 3.146, 1.836], [7.959, 2.986, 3.341], [2.272, 12.166, 3.217], [5.854, 10.893, 3.039], [5.464, 6.415, 9.632]], "Sb": [[4.59, 13.529, 12.101], [5.335, 9.088, 5.044], [9.609, 4.089, 6.423], [10.401, 1.724, 4.982], [8.092, 8.691, 5.995], [13.437, 4.308, 8.152], [5.119, 10.456, 0.411], [6.763, 12.631, 13.792], [7.007, 8.572, 9.109], [11.75, 0.473, 7.262], [7.344, 8.377, 13.742], [10.388, 2.526, 8.775], [3.41, 0.199, 0.738], [12.113, 5.471, 5.829], [6.64, 13.788, 8.047], [13.218, 2.352, 0.673], [9.963, 13.139, 10.64], [9.988, 0.339, 13.197], [9.442, 3.139, 13.185], [1.323, 1.332, 13.437], [0.849, 8.289, 8.353], [7.098, 5.48, 4.174], [3.894, 7.424, 11.645], [10.572, 2.527, 2.164], [10.812, 8.344, 10.941], [12.787, 11.816, 6.239], [11.443, 9.197, 0.514], [11.149, 7.992, 7.081], [1.544, 5.494, 7.363], [2.048, 13.856, 9.65], [7.571, 4.969, 10.431], [4.549, 1.458, 8.38], [0.089, 13.143, 13.087], [8.286, 0.334, 1.266], [2.817, 3.922, 9.642], [13.652, 13.477, 10.341], [12.753, 10.029, 8.57], [6.488, 5.738, 13.05], [8.909, 6.115, 0.36], [13.656, 10.463, 1.872]], "Se": [[6.639, 0.976, 3.884], [6.301, 3.077, 7.294], [2.743, 7.508, 0.385], [3.163, 3.967, 5.055], [12.742, 13.849, 3.726], [2.363, 9.621, 3.284], [2.133, 0.791, 2.953], [14.012, 2.878, 4.631], [0.61, 6.826, 4.888], [10.509, 5.021, 2.631], [4.638, 12.796, 3.722], [4.655, 6.67, 7.336], [0.956, 12.381, 6.363], [3.436, 0.714, 6.151], [14.192, 7.304, 10.589], [11.462, 4.275, 11.96], [9.151, 8.965, 3.523], [10.055, 11.137, 8.609], [12.463, 10.446, 12.79], [13.167, 9.786, 4.423], [3.84, 3.701, 13.921], [13.468, 1.735, 10.47], [1.614, 10.689, 11.32], [12.722, 7.015, 14.347], [5.322, 1.647, 11.881], [2.783, 11.992, 0.65], [1.091, 4.572, 2.182], [10.29, 6.573, 9.077], [9.214, 12.471, 5.092], [7.075, 2.798, 0.936], [0.514, 4.884, 12.944], [5.583, 5.541, 2.034], [9.718, 12.088, 1.359], [4.498, 10.964, 6.748]]}}, "run_times": ["melt and quench on a learned NEP in LAMMPS, and an anneal on PET-MAD-S 1.6, 6 runs (97 to 103 atoms): 1,210 to 2,367 s each on 4 vCPUs (AMD EPYC).", "r²SCAN+rVV10 relaxation in VASP, 6 runs (97 to 103 atoms): 770 to 1,383 s each on 16 vCPUs (AMD EPYC).", "r²SCAN response to a field in VASP, 3 runs (97 to 103 atoms): 2,400 to 4,786 s each on 16 vCPUs (AMD EPYC).", "r²SCAN+rVV10 force constants in VASP, 3 runs (97 to 103 atoms): 568 to 694 s each on 16 vCPUs (AMD EPYC).", "r²SCAN+rVV10 elastic constants in VASP, 6 runs (97 to 103 atoms): 624 to 983 s each on 16 vCPUs (AMD EPYC, Intel Xeon).", "HSE06 levels in VASP, 4 runs (97 to 103 atoms): 136 to 222 s each on 16 vCPUs (AMD EPYC).", "r²SCAN optical spectrum in VASP, 4 runs (97 to 103 atoms): 350 to 699 s each on 16 vCPUs (AMD EPYC).", "r²SCAN response to a field in VASP, with no result: 86 s on 16 vCPUs (AMD EPYC)."]}